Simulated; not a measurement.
{"formula": "CaPdAgSn", "space_group": "F-43m", "property": "relaxed structure and formation energy", "method": {"name": "r²SCAN", "program": "dft", "known_error": "On alloys and other crystals with few anions or none in our tests, it missed measured formation enthalpies by 0.05 eV per atom and volumes by 1.5% on average. Its competing phases and elements may have used any of our builds. Put on one zero, their energies agreed within 0.13 meV per atom in nine of ten, but about one magnetic run in fifty ended in another state."}, "notes": ["A learned potential took the relaxation's first steps, and DFT finished it. No distortion of lower symmetry was looked for, except any that an order of spins or orbitals brings, so the crystal may be unstable against one.", "The values with spin–orbit coupling rest on a further run, with no atom moved. All the others leave it out.", "The hull is built from a list of measured and predicted phases of these elements, in the same method. Most of those were relaxed by a learned potential and then loosely by DFT, which in a few left the potential's cell as it was.", "In our tests the cohesive energies of 22 transition metals missed by 0.4 eV per atom on average, and a compound carries its elements' errors in proportion.", "The states at the Fermi level are averaged over about 0.1 eV.", "The formation energy is relative to fcc Ca, fcc Pd (ferromagnetic in r²SCAN, unlike the real metal; the moments lower that metal by about 10 meV per Pd atom), fcc Ag and grey Sn.", "Our list of phases has no other structure of this formula, so none was compared.", "r²SCAN puts grey tin, the reference for Sn, about 0.1 eV per atom too far below white tin, the metal (against the real difference in Mehl et al., arXiv:2010.07168). So a metal's formation energy can be about 0.1 eV too high for each Sn atom, as our fit to measured intermetallics also finds, with a wide scatter. That changes its energy above the hull only where elemental Sn is a competing phase."], "structure": {"cell": {"a": 6.859}, "sites": [["Ca", "4a", 0, 0, 0], ["Pd", "4c", 0.25, 0.25, 0.25], ["Ag", "4d", 0.75, 0.75, 0.75], ["Sn", "4b", 0.5, 0.5, 0.5]], "relaxed_in": "r²SCAN", "before_relaxation": {"source": "a calculated one from the Alexandria database", "space_group": "F-43m", "cell": {"a": 6.916}, "sites": [["Ca", "4a", 0, 0, 0], ["Pd", "4c", 0.25, 0.25, 0.25], ["Ag", "4d", 0.75, 0.75, 0.75], ["Sn", "4b", 0.5, 0.5, 0.5]]}}, "values": {"formation_energy_eV_per_atom": -0.504, "energy_above_hull_meV_per_atom": 128, "cohesive_energy_eV_per_atom": 3.58, "band_gap_eV": 0.0, "states_at_fermi_level_per_eV_per_atom": 0.38, "unenhanced_sommerfeld_coefficient_mJ_per_K2_per_mol_of_atoms": 0.9, "density_g_per_cm3": 7.68, "volume_Å3_per_atom": 20.17, "magnetic_order": "none", "formation_energy_with_spin_orbit_eV_per_atom": -0.5, "band_gap_with_spin_orbit_eV": 0.0, "states_at_fermi_level_with_spin_orbit_per_eV_per_atom": 0.39, "dimensions_of_bonding": 3, "is_polar": false, "nearest_neighbours_Å": {"Ag–Sn": 2.97, "Ca–Pd": 2.97, "Pd–Sn": 2.97}, "neighbours": {"Ca": "4 Pd at 2.97 Å, 4 Ag at 2.97 Å and 6 Sn at 3.43 Å", "Pd": "4 Ca at 2.97 Å, 4 Sn at 2.97 Å and 6 Ag at 3.43 Å", "Ag": "4 Sn at 2.97 Å, 4 Ca at 2.97 Å and 6 Pd at 3.43 Å", "Sn": "4 Pd at 2.97 Å, 4 Ag at 2.97 Å and 6 Ca at 3.43 Å"}, "lowest_mixture_of_other_formulas": [{"formula": "CaPdSn", "space_group": "Pnma", "share_of_atoms": 0.75, "formation_energy_eV_per_atom": -0.843, "structure_is_from": "the Materials Project"}, {"formula": "Ag", "share_of_atoms": 0.25}], "energy_above_that_mixture_meV_per_atom": 128}, "notes_on_the_results": {"notes": ["No lower state came from starting with parallel or opposed spins."]}, "run_times": {"relaxation_and_ground_state": ["The learned potential PET-MAD, first guess at the structure, which DFT may not use (4 atoms): 8 s on 4 vCPUs (Intel Xeon).", "r²SCAN single point, 8 runs: from 5 s (4 atoms, 5×5×5 k-mesh, spin-polarised) to 17 s (8 atoms, 256 k-points, spin-polarised, light settings) on 4 vCPUs (AMD EPYC), summing to 68 s.", "r²SCAN relaxation, 2 runs (4 atoms, 4 steps): 10 s (8×8×8 k-mesh) and 14 s (14×14×14 k-mesh) on 4 vCPUs (AMD EPYC).", "r²SCAN single point with band energies (4 atoms, 8×8×8 k-mesh, bands at 108 k-points): 10 s on 4 vCPUs (AMD EPYC).", "r²SCAN single point with density of states (4 atoms, 12×12×12 k-mesh): 12 s on 4 vCPUs (AMD EPYC).", "r²SCAN+SOC single point with density of states (4 atoms, 12×12×12 k-mesh): 13 s on 16 vCPUs (AMD EPYC).", "Together these used 12 vCPU-minutes."]}}